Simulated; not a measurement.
{"formula": "Sc6Pd5In", "space_group": "Immm", "property": "Bader charges", "method": {"name": "r²SCAN, with Bader's analysis of the density", "program": "our DFT code", "known_error": "In our tests on over 100 crystals, our DFT code's and VASP's mean charges of an element differed by 0.01 e in the median, and by about 0.3 e at most, in perchlorates, where our DFT code's match a calculation with all the electrons."}, "notes": ["A Bader charge is not an oxidation state: in a salt it's usually smaller, and in an alloy it also counts how the atoms share the space.", "Our own script averages the atoms' charges, and gives any maximum of the density on a bond between two like atoms of a non-metal or metalloid to those atoms.", "Electrons between the atoms, as in an electride, count as an atom's unless the density has a maximum there."], "structure": {"cell": {"a": 4.711, "b": 6.697, "c": 14.144}, "sites": [["Sc", "4g", 0, 0.2345, 0], ["Sc", "8l", 0, 0.2565, 0.3275], ["Pd", "2b", 0, 0.5, 0.5], ["Pd", "4i", 0, 0, 0.1688], ["Pd", "4j", 0.5, 0, 0.3437], ["In", "2c", 0.5, 0.5, 0]], "relaxed_in": "r²SCAN", "starting_structure": "a calculated one from the Alexandria database"}, "values": {"mean_charges_e": {"Sc": 1.57, "Pd": -1.68, "In": -1.03}, "mean_basin_volumes_Å3": {"Sc": 11.2, "Pd": 25.9, "In": 26.0}}, "ground_state": {"method": "r²SCAN", "program": "our DFT code", "energy_above_hull_meV_per_atom": 31, "magnetic_order": "none"}, "run_times": {"this_property": ["Our DFT code, r²SCAN single point with Bader charges (12 atoms, 432 k-points): 19 s on 16 vCPUs (AMD EPYC)."]}}